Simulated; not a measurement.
{"formula": "MgFeRuP2", "space_group": "I-4m2", "property": "Mössbauer parameters", "of": {"nucleus": "99Ru"}, "method": {"name": "r²SCAN", "program": "dft", "known_error": "In our tests its isomer shifts missed 11 measured ones by 0.06 mm/s on average, of a range of 1.9."}, "notes": ["The parameters are for atoms at rest. Velocities are for the γ ray of 89.4 keV. The coupling is eQVzz, for the excited level's tabulated quadrupole moment Q of +231 mb (Stone, IAEA, INDC(NDS)-0833, 2021).", "The hyperfine field rests on the calculated magnetic order, leaves out its orbital and dipolar parts, which can be as large, and isn't given as a value. In our tests on two oxides, with parallel spins, it was 0.9 and 2.9 times the measured one.", "The isomer shift is against Ru metal, from the density at the nucleus by a straight line that is fitted to the measured shifts of 11 sites. Four of those are complex ions, which we calculated in salts of our own choice. We haven't compared this nucleus's calculated couplings with measured ones.", "The gradients are those of the magnetic state, whose order, uneven filling of the orbitals or slight distortion can give a site a gradient or an asymmetry that the structure's symmetry forbids.", "Where the asymmetry is near 1, the signs and Vzz's axis say little.", "The remaining notes are on the crystal's structure and ground state.", "r²SCAN puts the magnetic metals Cr, Fe and Co too low in energy beside many of their compounds, so one that has been made can seem unstable, most of all where that element is among its competing phases.", "r²SCAN can give a metal moments that are too large, or that the real one lacks, and can choose the wrong order."], "structure": {"cell": {"a": 3.918, "c": 9.083}, "sites": [["Mg", "2a", 0, 0, 0], ["Fe", "2c", 0, 0.5, 0.25], ["Ru", "2d", 0, 0.5, 0.75], ["P", "4e", 0, 0, 0.3764]], "relaxed_in": "r²SCAN", "starting_structure": "a calculated one from the Alexandria database"}, "values": {"sites": {"Ru": {"isomer_shift_mm_per_s": -0.3, "quadrupole_coupling_mm_per_s": 0.13, "Vzz_1e21_V_per_m2": 1.69, "asymmetry": 0.86, "Vzz_axis": "at 50° to its shortest bond (to P)", "contact_hyperfine_field_T": null}}}, "ground_state": {"method": "r²SCAN", "program": "dft", "energy_above_hull_meV_per_atom": 78, "magnetic_order": "antiferromagnetic"}, "notes_on_the_results": {"notes": ["At Ru the calculation gives a contact hyperfine field of size 2.6 T.", "By Löwdin's projections, Ru's d orbitals hold 7.70 electrons, and dxy + dx²−y² − (dxz + dyz)/2 − dz² is −0.15, with z along the axis of Vzz. These counts move charge from anions to cations, so they compare only between sites with like neighbours, and to about 0.03 electron. A positive imbalance makes Vzz more positive, but uneven p orbitals, which aren't counted, often outweigh it."]}, "run_times": {"this_property": ["r²SCAN single point with electric field gradients, 2 runs (10 atoms, spin-polarised): 1.7 min (1,470 k-points) and 3.1 min (3,159 k-points) on 16 vCPUs (AMD EPYC).", "r²SCAN single point (10 atoms, 735 k-points, spin-polarised): 64 s on 16 vCPUs (AMD EPYC).", "Together these used 94 vCPU-minutes."]}}